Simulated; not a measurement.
{"formula": "Ni3AgO", "space_group": "Pm-3m", "property": "magnetocrystalline anisotropy and orbital moments", "method": {"name": "r²SCAN with spin–orbit coupling, in the projected form, by second variation, summed by tetrahedra, without the spins' canting", "program": "dft", "known_error": "On 20 ferromagnetic metals in our tests, given their measured structures and orders, it had the measured easy direction for 16 and the anisotropy constant within a factor of two for 10, but another order can reverse its sign. r²SCAN has no unique form for spins that can tilt. On 60 random magnets with small cells, in the DFT code but with smearing, older PAW data and coarser k-meshes, the spin–orbit part in its multicollinear form, which we trust less, differed from the projected form's by a median of 21%, and had the other sign for 6."}, "notes": ["In the calculated order, spins are opposed in half of the Ni–Ni pairs at 2.72 Å and in all at 3.84 Å. The real crystal's pattern can be another.", "The anisotropy is for 0 K, and includes the dipolar energy. We haven't tested the orbital moments against measurements."], "caution": "The crystal's structure or ground state is in some doubt; see the notes after the results.", "structure": {"cell": {"a": 3.842}, "sites": [["Ni", "3c", 0, 0.5, 0.5], ["Ag", "1a", 0, 0, 0], ["O", "1b", 0.5, 0.5, 0.5]], "relaxed_in": "r²SCAN", "starting_structure": "a calculated one from the Alexandria database"}, "values": {"anisotropy_constant_MJ_per_m3": 0.41, "anisotropy_energy_meV_per_magnetic_atom": 0.048, "easy_axis": "[111]", "direction_is_clear_of_the_k_point_error": true, "orbital_moments_μB": {"spins along [111]": {"Ni": 0.037}, "spins along [1 −1 0]": {"Ni": 0.039}}}, "ground_state": {"method": "r²SCAN", "program": "dft", "energy_above_hull_meV_per_atom": 305, "magnetic_order": "antiferromagnetic"}, "notes_on_the_results": {"notes": ["Spin–orbit coupling is added to the collinear state by second variation. In r²SCAN the spin moments within atomic spheres are Ni ±0.53 μB.", "The easy axis is [111]. Spins at right angles to it, along [1 −1 0], cost 0.048 meV per magnetic atom more, so K = 0.41 MJ/m³, to within about 0.01 from the k-points and how they are summed. The order has less symmetry than the crystal, and these directions are for one of its domains.", "In meV per magnetic atom, the energy along [1 −1 0] less that along [111] is made of +0.050 from spin–orbit coupling in second variation with smearing, +0.001 from removing the smearing and −0.003 from the dipolar fields between the atoms (without a sample's shape). Half the change in each element's spin–orbit energy is Ni +0.031, Ag +0.017, O +0.001. That splits what two elements cause together equally between them, and would add up to the first part if second order were exact.", "Orbital moments are means over a site's atoms, projected on orthogonalised (Löwdin) atomic orbitals, in second variation, and positive where parallel to the atom's spin.", "The dipolar part is summed over the spin density of the run without spin–orbit coupling. It leaves out each atom's field on itself, taking an atom to be all the points that lie nearest to it.", "In its projected form, r²SCAN sees the spin density only along the direction that is being tested, so a tilt of the spins away from that direction has no exchange field. Symmetry lets the spins cant when they lie along some of these directions. The projected form leaves out the energy of that canting, which can exceed the whole anisotropy, and reverse its sign.", "The finest k-mesh has 2,744 points. The directions' energies are summed on it by tetrahedra, which have no smearing but converge more slowly with the k-mesh. The density, the spin and orbital moments and the elements' shares have a Gaussian smearing of 0.1 eV. The PAW data and the cutoff, of 594 eV, are the defaults of the DFT code.", "The remaining notes are on the crystal's structure and ground state.", "DFT often gives a metal weak moments that the real one lacks, so this one's may not be real.", "In its magnetic order, a distortion strains the crystal by up to 1.9%, which is averaged out in the structure that is given."]}, "run_times": {"this_property": ["r²SCAN single point (10 atoms, 7×7×7 k-mesh, spin-polarised): 18 s on 4 vCPUs (Intel Xeon).", "NumPy and SciPy, dipolar sum over the spin density: 6 s on 4 vCPUs (Intel Xeon).", "r²SCAN single point with force-theorem magnetic anisotropy, continued from the converged state (10 atoms, 7×7×7 k-mesh, 14×14×14 k-mesh for the non-self-consistent bands, spin-polarised): 4.2 min on 4 vCPUs (Intel Xeon).", "Together these used 19 vCPU-minutes."]}}